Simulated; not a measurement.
{"formula": "KVBrCl4", "space_group": "C2/m", "property": "relaxed structure and formation energy", "method": {"name": "r²SCAN+U+rVV10 (U = 1 eV on V)", "program": "dft", "known_error": "On oxides and halides with a U in our tests, it missed measured formation enthalpies by 0.03 eV per atom and volumes by 2% on average. Its competing phases and elements may have used any of our builds. Put on one zero, their energies agreed within 0.13 meV per atom in nine of ten, but about one magnetic run in fifty ended in another state."}, "notes": ["A learned potential took the relaxation's first steps, and DFT finished it. No distortion of lower symmetry was looked for, except any that an order of spins or orbitals brings, so the crystal may be unstable against one.", "The hull is built from a list of measured and predicted phases of these elements, in the same method. Most of those were relaxed by a learned potential and then loosely by DFT, which in a few left the potential's cell as it was.", "The energies of the metals with a U, and of O₂, F₂ and Cl₂, each have a shift that is fitted to measured formation enthalpies.", "A label such as Cl1 counts that element's sites, in the structure's order.", "The formation energy is relative to bcc K, V's fitted energy, solid Br₂ and Cl₂'s fitted energy.", "Our list of phases has no other structure of this formula, so none was compared.", "In our tests on five chlorides and bromides, the gap in r²SCAN with a U was up to 1.5 eV too narrow.", "r²SCAN+U+rVV10 can choose the wrong magnetic order, or give one to a crystal that really has none.", "A U can give moments to a compound with one d electron that really has none, as it does the metal SrVO₃, and VO₂, whose ions really pair."], "caution": "Some of these results are doubtful; see the notes after them.", "structure": {"cell": {"a": 12.837, "b": 7.088, "c": 9.495, "beta": 115.11}, "sites": [["K", "4i", 0.1363, 0, 0.3103], ["V", "4i", 0.2242, 0, 0.8073], ["Br", "4i", 0.3491, 0, 0.6602], ["Cl", "4i", 0.1133, 0, 0.9474], ["Cl", "4i", 0.3775, 0, 0.0186], ["Cl", "8j", 0.1345, 0.252, 0.6762]], "relaxed_in": "r²SCAN+U+rVV10 (U = 1 eV on V)", "before_relaxation": {"source": "a calculated one from the Alexandria database", "space_group": "C2/m", "cell": {"a": 13.674, "b": 9.094, "c": 8.529, "beta": 113.52}, "sites": [["K", "4i", 0.1772, 0, 0.2767], ["V", "4i", 0.2175, 0, 0.7757], ["Br", "4i", 0.3673, 0, 0.6867], ["Cl", "4i", 0.0769, 0, 0.8685], ["Cl", "4i", 0.3309, 0, 0.0448], ["Cl", "8j", 0.1539, 0.2043, 0.6307]]}}, "values": {"formation_energy_eV_per_atom": -1.435, "energy_above_hull_meV_per_atom": 85, "band_gap_eV": 1.06, "gap_is_direct": true, "least_direct_gap_eV": 1.06, "density_g_per_cm3": 2.65, "volume_Å3_per_atom": 27.94, "magnetic_order": "ferromagnetic", "kind_of_order_is_decided_in_this_method": false, "net_moment_μB_per_formula_unit": 1.0, "dimensions_of_bonding": 3, "is_polar": false, "nearest_neighbours_Å": {"V–Cl": 2.13, "V–Br": 2.53, "K–Cl": 3.1}, "neighbours": {"K": "8 Cl (4 at 3.10 to 3.38 and 4 at 3.91 to 3.96 Å) and 3 Br (1 at 3.29 and 2 at 3.55 Å) [2 more Cl at 4.68 Å]", "V": "4 Cl (1 at 2.13, 2 at 2.20 and 1 at 2.32 Å) and 1 Br at 2.53 Å [VCl₄Br trigonal bipyramid]", "Br": "1 V at 2.53 Å and 3 K (1 at 3.29 and 2 at 3.55 Å)", "Cl1": "1 V at 2.32 Å and 2 K at 3.10 and 3.33 Å", "Cl2": "1 V at 2.13 Å", "Cl3": "1 V at 2.20 Å and 3 K (1 at 3.38, 1 at 3.91 and 1 at 3.96 Å)"}, "lowest_mixture_of_other_formulas": [{"formula": "K2VCl6", "space_group": "I4/mmm", "share_of_atoms": 0.429, "formation_energy_eV_per_atom": -1.753, "structure_is_from": "the Materials Project"}, {"formula": "VCl3", "space_group": "P-1", "share_of_atoms": 0.381, "formation_energy_eV_per_atom": -1.498, "structure_is_from": "the Materials Project"}, {"formula": "KBr3", "space_group": "Pnma", "share_of_atoms": 0.191, "formation_energy_eV_per_atom": -1.036, "structure_is_by_analogy": true}], "energy_above_that_mixture_meV_per_atom": 85}, "notes_on_the_results": {"notes": ["Another state ties with parallel spins, which are shown by convention.", "The lowest orders that were compared lie within 1 meV per magnetic atom of each other, so in this method the crystal would order only below about 10 K, if at all, unless other pairs of spins couple more strongly.", "The crystal's relaxation moved far from the starting structure.", "The magnetic order is undecided, since the lowest states are too close to rank with confidence.", "The gap depends on the order: in r²SCAN+U+rVV10 and on the same k-points, another state, with opposed spins and no net moment, has a gap that is 0.08 eV wider.", "Occupations of the d shells' natural orbitals, out of 1 for each spin, with U = 1 eV on V: V, majority 0.99, 0.42, 0.35, 0.28, 0.23 and minority 0.35, 0.28, 0.25, 0.17, 0.10.", "The electrons with a U may settle in several states, and this is the lowest that a search found in this cell.", "The band gap is direct, at a point near k = (0.78, 0, −0.33). Both edges of the gap belong to the majority spin. The conduction bands are as low at the zone-boundary point k = (1, 0, −0.5), to within 0.01 eV. Here k is in the reciprocal axes of the conventional cell."]}, "run_times": {"relaxation_and_ground_state": ["The learned potential PET-OMat, first guess at the structure, which DFT may not use (14 atoms): 8 s on 4 vCPUs (Intel Xeon).", "r²SCAN+U+rVV10 single point, 8 runs (14 atoms): from 16 s (30 k-points, light settings) to 45 s (30 k-points, spin-polarised, light settings) on 4 vCPUs (Intel Xeon), summing to 3.8 min.", "r²SCAN+U+rVV10 single point, 22 runs (spin-polarised): from 9 s (14 atoms, 36 k-points, light settings) to 38 s (28 atoms, 60 k-points) on 16 vCPUs, summing to 7.2 min.", "r²SCAN+U+rVV10 search for the lowest filling of the orbitals, 2 runs (14 atoms, spin-polarised, light settings): 41 s (8 k-points) and 14 min (9 k-points) on 4 vCPUs (Intel Xeon).", "r²SCAN+U+rVV10 relaxation, 2 runs (14 atoms, spin-polarised): 24 s (30 k-points, 2 steps) and 43 s (24 k-points, 14 steps) on 16 vCPUs (Intel Xeon).", "r²SCAN+U+rVV10 single point with band energies, 2 runs (14 atoms, 120 k-points, spin-polarised): 24 s (bands at 22 k-points) and 42 s (bands at 62 k-points) on 16 vCPUs (Intel Xeon).", "Together these used 3.7 vCPU-hours."]}}